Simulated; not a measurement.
{"formula": "La2Zr2O5S2", "space_group": "I4/mmm", "property": "Seebeck coefficient against doping and temperature", "of": {"carriers": "electrons"}, "method": {"name": "Boltzmann equation at a constant relaxation time, on HSE06's bands with spin–orbit coupling, as our own script fitted them to its levels and r²SCAN's", "program": "The DFT code and BoltzTraP2 26.3.1", "known_error": "In our only tests with gaps over 1 eV in r²SCAN, on three oxides and TiCoSb, whose gaps reach 2.2 eV, it fell short of all 14 measured coefficients, typically by a third. Our checks add no k-points between the lines that a note describes, so a value can occasionally be off by several times what they show, above all where many bands cross near an edge, as in a supercell."}, "notes": ["Each mass is that of one parabolic band with as many electrons and the same conductivity or Seebeck coefficient.", "While one sign of carrier conducts, the coefficient depends on how the relaxation time changes with energy, and not on its length. The second set of values has scattering in proportion to the density of states, which in doped crystals missed measurements by more, nearly always falling short, and sometimes had the wrong sign.", "Doping only moves the Fermi level in the static crystal's bands, which is crude at 10²¹ per cm³. Phonon drag and polarons are left out, and whether the crystal can be so doped or so heated isn't calculated.", "The remaining notes are on the crystal's structure and ground state.", "The gap in r²SCAN is typically 20 to 30% too narrow, by our tests."], "caution": "Some of these results are doubtful; see the notes after them.", "values": {"net_doping_per_cm3": [1e+18, 1e+19, 1e+20, 1e+21], "seebeck_coefficient_microvolt_per_K": {"300 K": [-472, -275, -87, -32], "600 K": [-535, -336, -142, -56], "900 K": [-577, -379, -186, -76]}, "seebeck_coefficient_with_scattering_by_density_of_states_microvolt_per_K": {"300 K": [-465, -269, -84, -14], "600 K": [-526, -328, -132, -4], "900 K": [-556, -357, -157, -8]}, "seebeck_coefficient_by_axis_microvolt_per_K": {"a": {"300 K": [-473, -275, -87, -32], "600 K": [-535, -336, -142, -56], "900 K": [-577, -379, -186, -76]}, "c": {"300 K": [null, null, null, null], "600 K": [null, null, null, null], "900 K": [null, null, null, null]}}, "conductivity_over_relaxation_time_1e18_per_ohm_m_s": {"300 K": [0.049, 0.49, 4.8, 38], "600 K": [0.048, 0.48, 4.7, 37], "900 K": [0.046, 0.46, 4.5, 36]}, "conductivity_over_relaxation_time_by_axis_1e18_per_ohm_m_s": {"a": {"300 K": [0.074, 0.74, 7.2, 57], "600 K": [0.072, 0.72, 7.0, 56], "900 K": [0.07, 0.69, 6.8, 55]}, "c": {"300 K": [null, null, null, null], "600 K": [null, null, null, null], "900 K": [null, null, null, null]}}, "fermi_level_above_the_conduction_band_bottom_eV": {"300 K": [-0.08, -0.02, 0.08, 0.47], "600 K": [-0.21, -0.09, 0.07, 0.46], "900 K": [-0.35, -0.17, 0.04, 0.45]}, "conductivity_mass_in_electron_masses": {"300 K": [0.57, 0.57, 0.59, 0.75], "600 K": [0.59, 0.59, 0.6, 0.76], "900 K": [0.61, 0.61, 0.62, 0.77]}, "seebeck_mass_in_electron_masses": {"300 K": [0.85, 0.83, 0.66, 1.1], "600 K": [0.69, 0.68, 0.61, 0.95], "900 K": [0.64, 0.63, 0.61, 0.88]}, "highest_power_factor_over_relaxation_time_1e10_W_per_m_K2_s": {"300 K": 4.9, "600 K": 12, "900 K": 21}, "doping_at_that_power_factor_per_cm3": {"300 K": 4e+19, "600 K": 1e+21, "900 K": 1e+21}, "seebeck_coefficient_at_that_power_factor_microvolt_per_K": {"300 K": -168, "600 K": -57, "900 K": -78}, "with_a_coefficient_of_at_least_100_microvolt_per_K": {"highest_power_factor_over_relaxation_time_1e10_W_per_m_K2_s": {"600 K": 9.7, "900 K": 17}, "doping_at_that_power_factor_per_cm3": {"600 K": 7e+19, "900 K": 4e+20}, "seebeck_coefficient_at_that_power_factor_microvolt_per_K": {"600 K": -167, "900 K": -101}}, "gap_of_these_bands_eV": 3.2}, "structure": {"cell": {"a": 4.043, "c": 24.228}, "sites": [["La", "4e", 0, 0, 0.3293], ["Zr", "4e", 0, 0, 0.0806], ["O", "2a", 0, 0, 0], ["O", "8g", 0, 0.5, 0.1031], ["S", "4e", 0, 0, 0.2044]], "relaxed_in": "r²SCAN", "starting_structure": "a calculated one from the Alexandria database"}, "ground_state": {"method": "r²SCAN", "program": "dft", "energy_above_hull_meV_per_atom": 0, "magnetic_order": "none"}, "notes_on_the_results": {"notes": ["The bands are r²SCAN's, corrected by a fit to HSE06's own levels at 42 k-points. Near the edges the fit misses a point that is left out of it by about 2 meV, on average.", "The bands have a gap of 3.20 eV, against a gap of 2.60 eV in r²SCAN with spin–orbit coupling. HSE06 places f bands only roughly, so these results would be unreliable if the narrow f bands of La lay near a band edge, which this calculation doesn't tell.", "The sums count the calculated bands' states within 1.2 eV of the band edges, with BoltzTraP2's limit on the Fermi function's argument (fd._FD_XMAX) set to 60. For the second set, our script finds the mean squared velocity at each energy in bins of 0.005 meV, on up to eight randomly shifted k-meshes.", "BoltzTraP2 interpolated the bands from 184 k-points that symmetry leaves distinct, and misses further points near the edges by about 1 meV. The crystal's lattice planes lie up to 12.1 Å apart, so each k-point near a band edge was put on a line of 12 across the zone, at right angles to those planes. As a check, the sums were repeated with lines of half as many, and with a Fourier series that is smoother from one line to the next, each time with other random shifts. That changes the given tables of Seebeck coefficients and conductivities by 2% or less, with a coefficient's size taken as at least 86 μV/K and at most 500. The values along an axis are null wherever it conducts under 2% as well as the best, since the fit's errors of a few meV can exceed the bands' own dispersion along it.", "The values without an axis are for grains of all orientations side by side. It can conduct under 5% as well along c as it does at best, so the coefficient there is of little use.", "The highest power factor is sought among the dopings of 10¹⁷ to 10²¹ per cm³ that give the coefficient the carriers' own sign, and leave the Fermi level within 0.5 eV of the gap. At 600 and 900 K its coefficient is under 100 μV/K in size, so the carriers' own conduction of heat would leave a poor thermoelectric."]}, "run_times": {"this_property": ["r²SCAN+SOC single point with band energies, 4 runs (11 atoms, 49 k-points): from 8 s (bands at 25 k-points) to 22 s (bands at 52 k-points) on 16 vCPUs, summing to 61 s.", "r²SCAN+SOC single point with band energies (11 atoms, 49 k-points, bands at 6 k-points): 24 s on 4 vCPUs (Intel Xeon).", "Gaussian-process model of a hybrid's correction to the bands, 3 runs: 1 s each on 4 vCPUs (AMD EPYC), summing to 3 s.", "HSE06+SOC single point with band energies, 2 runs (11 atoms, 25 k-points, light settings): 2.1 min (bands at 16 k-points) and 2.2 min (bands at 20 k-points) on 16 vCPUs (Intel Xeon).", "r²SCAN+SOC single point with band energies (11 atoms, 49 k-points, bands at 80 k-points): 24 s on 16 vCPUs (Intel Xeon).", "BoltzTraP2, band interpolation and Boltzmann transport, 3 runs (11 atoms, 9 bands): from 18 s (184 irreducible k-points) to 25 s (130 irreducible k-points) on 4 vCPUs (AMD EPYC), summing to 61 s.", "Together these used 97 vCPU-minutes."]}}